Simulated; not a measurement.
{"formula": "CrCo4Ga3", "space_group": "P4/mmm", "property": "magnetic moments under pressure", "method": {"name": "r²SCAN, from cells of slightly less and more volume with the shape and atoms relaxed, at 0 K", "program": "dft", "known_error": "In our tests of r²SCAN on three strongly magnetic metals, the net moment's fall with pressure was within 12% of the measured one in two of them, but three times too small in YFe₂, and in 29 crystals whose d ln m/d ln V was 1 or more, another meta-GGA found no magnetic order in half, and typically differed by a factor of two in the rest."}, "notes": ["The remaining notes are on the crystal's structure and ground state.", "r²SCAN puts the magnetic metals Cr, Fe and Co too low in energy beside many of their compounds, so one that has been made can seem unstable, most of all where that element is among its competing phases.", "r²SCAN can give a metal moments that are too large, or that the real one lacks, and can choose the wrong order."], "caution": "Some of these results are doubtful; see the notes after them.", "structure": {"cell": {"a": 2.846, "c": 11.455}, "sites": [["Cr", "1a", 0, 0, 0], ["Co", "2h", 0.5, 0.5, 0.1231], ["Co", "2h", 0.5, 0.5, 0.3762], ["Ga", "1b", 0, 0, 0.5], ["Ga", "2g", 0, 0, 0.2467]], "relaxed_in": "r²SCAN", "starting_structure": "a calculated one from the Alexandria database"}, "values": {"log_moment_slope_with_log_volume": 1.4, "hydrostatic_bulk_modulus_GPa": 195}, "ground_state": {"method": "r²SCAN", "program": "dft", "energy_above_hull_meV_per_atom": 37, "magnetic_order": "antiferromagnetic", "kind_of_order_is_decided_in_this_method": false}, "notes_on_the_results": {"notes": ["With 2% less and more volume (steps of 0.02 in ln V), and the shape and atoms relaxed, in the same magnetic order, the pressure changes by +4.10 and −3.70 GPa, which is a bulk modulus of 195 GPa. Each 1% of volume changes a by 0.35% and c by 0.29%.", "The integral of the spin density's size, which is 0.64 μB per atom, changes by −2.62% when squeezed and by +2.97% when stretched, so d ln m/d ln V is 1.40.", "Its elastic constants give a hydrostatic bulk modulus of 170 GPa instead, so the modulus and any slopes are rough.", "The remaining notes are on the crystal's structure and ground state.", "The magnetic order is undecided, since the lowest states are too close to rank with confidence."]}, "run_times": {"this_property": ["r²SCAN relaxation in a fixed cell, 7 runs (16 atoms, 576 k-points, spin-polarised): from 28 s (1 step) to 64 s (4 steps) on 16 vCPUs (AMD EPYC), summing to 5.5 min."]}}